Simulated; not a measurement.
{"formula": "Ba3HfV2O9", "space_group": "C2", "property": "lattice thermal conductivity", "of": {"temperature_K": 600}, "method": {"name": "the phonons' Boltzmann equation with three-phonon, four-phonon and isotope scattering but none by spins, and wave-like tunnelling between branches, on forces from r²SCAN+U", "program": "The DFT code, phono3py 4.13 and FourPhonon 1.3, with our own scripts for the force constants", "known_error": "In our test of r²SCAN near 300 K on 7 crystals with such strongly damped phonons, it was typically a factor of 1.4 from the measured value, and mostly too low. None of those was a metal or a magnet, or held hydrogen."}, "notes": ["The crystal is taken as perfectly ordered, and any mixing of its elements on one kind of site, as in a solid solution, would usually lower the conductivity, and greatly if their masses differ widely.", "The conductivity is a mean over directions, for the perfect lattice as it is at 0 K, whether or not that survives to this temperature.", "The force constants were fitted to the forces in 70 randomly displaced supercells, with Born charges found by perturbation theory with PBEsol+U, on the crystal as relaxed in that, with a U of 2.4 eV on V.", "The forces are those of the antiferromagnetic state that was calculated, at 0 K. Heat that the spins carry is left out, and so is their scattering of phonons. That scattering would lower the lattice's part, above all where the spins are disordered. In our test at 300 K, MnF₂, MnO and MnTe, and NiO and Fe₂O₃ with a U, came out at 0.7 to 1.4 times their measured conductivities, but Cr₂O₃ at 3.4 times.", "The strongest bonds set the cubic forces' share, which says little of a loosely held atom.", "The carriers' medians are weighted by the heat that each mode carries, and that of the free path needn't be the product of the other two. These medians follow whichever modes still carry the heat, so more scattering can raise them.", "Branches are counted from the lowest at each wavevector.", "The phonons' mesh has 490 wavevectors, and a listed mode's share of the heat is that of all its equivalent wavevectors together. The modes nearest Γ also stand for the longer waves that the mesh misses, so their shares, and those of the lowest frequencies, depend on the mesh.", "Tunnelling between branches is in the conductivity, and is left out of the shares of the heat and of the medians.", "An element's sites are numbered in the order in which the structure lists them.", "The heat capacity and the diffusivity too are the vibrations' alone.", "Wavevectors q are in the reciprocal axes of the conventional cell.", "The values leave out spin–orbit coupling.", "The remaining notes are on the crystal's structure and ground state.", "r²SCAN+U can choose the wrong magnetic order, or give one to a crystal that really has none.", "A U can give moments to a compound with one d electron that really has none, as it does the metal SrVO₃, and VO₂, whose ions really pair.", "With a U, an order of the d orbitals can distort a crystal far more than it really does."], "caution": "Some of these results are doubtful; see the notes after them.", "structure": {"cell": {"a": 9.93, "b": 5.694, "c": 7.002, "beta": 90.55}, "sites": [["Ba", "2a", 0, 0, 0], ["Ba", "4c", 0.1668, 0.4994, 0.328], ["Hf", "2b", 0, 0.998, 0.5], ["V", "4c", 0.1633, 0.49, 0.8342], ["O", "2a", 0, 0.5068, 0], ["O", "4c", 0.0836, 0.2579, 0.6727], ["O", "4c", 0.0883, 0.7419, 0.6778], ["O", "4c", 0.171, 0.9999, 0.3314], ["O", "4c", 0.2457, 0.2853, 0.9914]], "relaxed_in": "r²SCAN+U (U = 1 eV on V)", "starting_structure": "a calculated one from the Alexandria database"}, "values": {"conductivity_W_per_m_K": 2.8, "conductivity_by_axis_W_per_m_K": {"a": 2.7, "b": 2.8, "c": 2.8}, "principal_conductivities_W_per_m_K": [2.7, 2.8, 2.8], "isotopically_pure_conductivity_W_per_m_K": 2.8, "conductivity_in_100_nm_grains_W_per_m_K": 2.3, "frequency_below_which_heat_is_carried_in_100_nm_grains_cm-1": {"50%": 71, "90%": 259}, "percent_of_heat_by_the_lowest_three_branches_in_100_nm_grains": 70, "lattice_thermal_diffusivity_mm2_per_s": 0.93, "isochoric_heat_capacity_MJ_per_m3_K": 2.96, "heat_carriers": {"median_free_path_nm": 18, "median_speed_km_per_s": 3.0, "median_lifetime_ps": 5.3, "percent_of_heat_capacity_that_carries_half_the_heat": 0.55}, "frequency_below_which_heat_is_carried_cm-1": {"50%": 63, "90%": 231}, "percent_of_heat_by_frequency_cm-1": {"0 to 50": 34, "50 to 100": 44, "100 to 150": 7, "150 to 200": 4, "200 to 250": 4, "250 to 300": 2, "300 to 350": 2, "over 350": 4}, "percent_of_heat_by_branch": {"1": 22, "2": 31, "3": 22, "4": 2, "5": 1, "6": 1, "7 to 45": 20}, "modes_that_carry_the_most_heat": [{"branch": 3, "at": "q = (0, 0, 1/7)", "equivalent_wavevectors": 2, "frequency_cm-1": 42, "speed_km_per_s": 6.0, "lifetime_ps": 14, "percent_of_heat": 3.6}, {"branch": 2, "at": "q = (0, 1/7, 0)", "equivalent_wavevectors": 2, "frequency_cm-1": 32, "speed_km_per_s": 3.6, "lifetime_ps": 27, "percent_of_heat": 3.3}, {"branch": 3, "at": "q = (0, 1/7, 0)", "equivalent_wavevectors": 2, "frequency_cm-1": 51, "speed_km_per_s": 5.8, "lifetime_ps": 9.9, "percent_of_heat": 3.1}, {"branch": 3, "at": "q = (1/5, 1/7, 0)", "equivalent_wavevectors": 4, "frequency_cm-1": 65, "speed_km_per_s": 5.6, "lifetime_ps": 6.2, "percent_of_heat": 2.7}, {"branch": 2, "at": "q = (0, 1/7, 1/7)", "equivalent_wavevectors": 4, "frequency_cm-1": 41, "speed_km_per_s": 3.5, "lifetime_ps": 15, "percent_of_heat": 2.5}, {"branch": 3, "at": "q = (0, 1/7, 1/7)", "equivalent_wavevectors": 4, "frequency_cm-1": 63, "speed_km_per_s": 5.4, "lifetime_ps": 5.9, "percent_of_heat": 2.4}, {"branch": 3, "at": "q = (1/5, 0, 0)", "equivalent_wavevectors": 2, "frequency_cm-1": 41, "speed_km_per_s": 6.0, "lifetime_ps": 9.3, "percent_of_heat": 2.2}, {"branch": 2, "at": "q = (1/5, 1/7, 0)", "equivalent_wavevectors": 4, "frequency_cm-1": 39, "speed_km_per_s": 3.4, "lifetime_ps": 10, "percent_of_heat": 1.7}], "heat_capacity_weighted_anharmonic_linewidth_percent_of_frequency": 5.0, "cubic_forces_at_classical_thermal_displacements_percent_of_harmonic": 20, "four_phonon_percent_of_heat_carrying_phonons_scattering": 6, "tunnelling_percent_of_conductivity": 25}, "ground_state": {"method": "r²SCAN+U", "program": "dft", "energy_above_hull_meV_per_atom": 50, "magnetic_order": "antiferromagnetic"}, "notes_on_the_results": {"notes": ["The direction of the lowest principal value lies 42° from a.", "The conductivity would be 5% higher without four-phonon scattering, and unchanged in the relaxation-time approximation.", "Our own correction for the longest sound waves, which phono3py's mesh samples poorly, gives 12% of the conductivity.", "The grains' walls are taken to scatter every phonon. The conductivity in grains includes 0.70 W/(m K) of tunnelling, which was calculated again with the walls' scattering added to the modes' widths.", "Tunnelling isn't calculated again for the mean values without four-phonon scattering and with one isotope of each element, but is held at 0.70 W/(m K).", "By the fitted force constants, the lowest optical mode at Γ is 106 cm⁻¹, moving the atoms mostly along c, with 95% of its kinetic energy on Ba (95% on Ba2); and the lowest mode of the waves that double the cell, at q = (0, 0, 1/2), is 63 cm⁻¹, moving the atoms mostly along b, with 52% of its kinetic energy on Ba (49% on Ba2) and 31% on Hf. A mode can be low because its atoms are heavy, so these shares needn't show which atom is held most loosely.", "At 600 K its phonons are strongly damped. Heat then also shifts their frequencies, which is left out, and can change the value by a third or more.", "A separate calculation of its harmonic spectrum, by frozen waves, found no imaginary mode at its own wavevectors.", "The remaining notes are on the crystal's structure and ground state.", "The crystal's relaxation began in space group P-3m1 with 15 atoms in the primitive cell, and didn't keep that symmetry.", "The lowest calculated mixture of competing phases rests on the fitted energy of V, with which that metal's compounds are usually off by 0.1 eV for each of its atoms, and seldom by over 0.3. Alloys and other metal-rich compounds of V are left out in r²SCAN+U, and one of them might lower the mixture."]}, "run_times": {"this_property": ["Drawing of randomly displaced supercells: 3 s on 4 vCPUs (AMD EPYC).", "r²SCAN+U single point, 74 runs (spin-polarised): from 42 s (120 atoms, 3 k-points) to 13 min (150 atoms, 6 k-points) on 16 vCPUs, summing to 2.6 h.", "PBEsol+U single point, 2 runs (30 atoms, 24 k-points, spin-polarised): 62 to 63 s each on 4 vCPUs (Intel Xeon).", "PBEsol+U single point, 2 runs (30 atoms, spin-polarised): 85 s (108 k-points) and 2.0 min (192 k-points) on 16 vCPUs (Intel Xeon).", "PBEsol+U search for the lowest filling of the orbitals (30 atoms, 9 k-points, spin-polarised, light settings): 2.7 min on 4 vCPUs (Intel Xeon).", "PBEsol+U relaxation, 2 runs (30 atoms, spin-polarised): 19 s (45 k-points, 2 steps) and 42 s (24 k-points, 8 steps) on 16 vCPUs.", "PBEsol+U single point with band energies, 3 runs (30 atoms, 108 k-points, spin-polarised): from 41 s (bands at 29 k-points) to 2.5 min (bands at 106 k-points) on 16 vCPUs, summing to 3.9 min.", "PBEsol+U DFPT permittivity and Born charges with their ground state (30 atoms, 72 k-points, further k-points of its own for the field's response, spin-polarised): 6.7 min on 16 vCPUs (Intel Xeon).", "phono3py and FourPhonon, phonon Boltzmann transport with three-phonon scattering and randomly sampled four-phonon processes, after a fit of force constants to given forces (15 atoms, 490 three-phonon q-points): 8.7 min on 16 vCPUs (Intel Xeon).", "Together these used 48 vCPU-hours."]}}